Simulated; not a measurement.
{"series": "A molecule parts over two of the surface's atoms (the proton's relay: none; the surface: fluorinated wurtzite ZnO(10-10), with 11.9 F per nm²; the site: 2; the cation's halogens: F; the atoms to which its halves are drawn: Zn and O)", "what_changes": "the etchant", "about": "These values are gathered from the members' own records, and the series may have further members that aren't given here. A pair of members is compared in the methods that have both. The methods disagree on it if two put it in opposite orders, each by more than any stated margin, and it's otherwise too close to tell if one is within that margin. Signs are counted likewise. A percentage is null where the mean size is within the margin. Agreement between methods doesn't show that they're right.", "quantities": [{"quantity": "the adsorption energy, in eV", "methods_and_checks": ["Plane-wave PAW DFT on slabs in VASP 6.6.1, with no zero-point terms. A learned potential proposed the structures, r²SCAN+rVV10 converged them, and any other method is a single point on those. This sort of step hasn't been checked against measurements. Where 17 saddles from the same search were set against experiments, mostly for small molecules on silicon and metals, r²SCAN+rVV10's energy from the gas was off by 0.38 eV on average (70% of their mean size), and too low in 16. These checks, and any counts of repeated searches, are from calculations in our DFT code, another code. The quickest 26 of 28 steps that were searched afresh in both codes had the same sort of outcome, though in one a search found only a part of the path. Their r²SCAN+rVV10 barriers and other energies differed by a mean 0.018 eV (under 2%), and by at most 0.05 eV but for two reaction energies (0.13 and 0.28 eV), whose searches probably found different products. The other 2 weren't compared. RPBE has no dispersion term, so can put a state that dispersion binds, as it does a large adsorbed molecule, far too high. The methods' agreement is therefore also counted without it."], "agreement": {"margin": 0.03, "all methods but RPBE": {"on_each_pair's_order": {"agree": 1, "disagree": 0}}, "all methods": {"on_each_pair's_order": {"agree": 1, "disagree": 0}}, "HSE06-D3(BJ) against r²SCAN+rVV10": {"on_each_pair's_order": {"agree": 1, "disagree": 0}, "mean_difference": 0.155, "mean_absolute_difference_as_percent_of_the_mean_size": 29.8}, "rev-vdW-DF2 against r²SCAN+rVV10": {"on_each_pair's_order": {"agree": 1, "disagree": 0}, "mean_difference": 0.175, "mean_absolute_difference_as_percent_of_the_mean_size": 33.7}, "RPBE against r²SCAN+rVV10": {"on_each_pair's_order": {"agree": 1, "disagree": 0}, "mean_difference": 0.675, "mean_absolute_difference_as_percent_of_the_mean_size": 129.8}}}, {"quantity": "the reaction energy, in eV"}]}